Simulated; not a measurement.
{"formula": "TlBiS2", "space_group": "R-3m", "property": "relaxed structure and ground state", "method": {"name": "vdW-DF3-opt2", "program": "VASP 6.6.1", "in_general": "The crystal is relaxed with density functional theory in VASP, a plane-wave PAW code, using vdW-DF3-opt2, a nonlocal van der Waals functional, with spin. DFT starts from a learned potential's guess (PET-MAD or PET-OMat) where that lies near the starting structure, and from the starting structure too where the guess goes far. A few collinear magnetic orders are tried wherever a moment survives, and the relaxation keeps the starting symmetry unless such an order lowers it. All this is at 0 K, for perfectly ordered crystals, without zero-point energy, spin–orbit coupling or a Hubbard U. VASP gives the energies, forces and stresses, and our own optimiser moves the atoms and the cell, with the stress corrected for the finite cutoff.", "caveats": ["Spin–orbit coupling, which is left out, may narrow or close this gap. In our tests on 266 insulators with bismuth, pooled over methods from PBE and r²SCAN to hybrids and G₀W₀, it took 0.45 eV off the gap in the median, and up to 1.7."]}, "structure": {"cell": {"a": 4.118, "c": 21.976}, "sites": [["Tl", "3a", 0, 0, 0], ["Bi", "3b", 0, 0, 0.5], ["S", "6c", 0, 0, 0.2383]], "relaxed_in": "vdW-DF3-opt2", "starting_structure": "a measured one from the Crystallography Open Database", "before_relaxation": {"space_group": "R-3m", "cell": {"a": 4.104, "c": 21.872}, "sites": [["Tl", "3a", 0, 0, 0], ["Bi", "3b", 0, 0, 0.5], ["S", "6c", 0, 0, 0.2376]]}}, "values": {"volume_Å3_per_atom": 26.89, "density_g_per_cm3": 7.37, "formation_energy_eV_per_atom": -0.472, "band_gap_eV": 0.32, "least_direct_gap_eV": 0.32, "magnetic_order": "none"}, "measured": ["Measured at 295 K: a = 4.104 Å and c = 21.872 Å (Teske and Bensch, Acta Crystallographica E, 2006; COD 2209681). The relaxed volume is 1.2% larger. In the measured cell, the relaxed fractional coordinates put every atom within 0.02 Å of its measured place."], "notes_on_the_results": {"notes": ["Relaxed TlBiS₂: space group R-3m, 4 atoms in the primitive cell, 26.89 Å³ per atom, 7.37 g/cm³", "Neighbours: Tl has 6 S at 3.16 Å [TlS₆ octahedron, angles 81 to 99°]. Bi has 6 S at 2.85 Å [BiS₆ octahedron]. S has 3 Bi at 2.85 Å and 3 Tl at 3.16 Å.", "Formation energy: −0.472 eV per atom, from hcp Tl (space group P6_3/mmc), rhombohedral Bi (space group R-3m) and orthorhombic S₈ (space group Fddd).", "Magnetism: no moments survive from a start with parallel spins.", "Band gap (vdW-DF3-opt2): 0.32 eV, direct, at Γ. Spin–orbit coupling, which is left out, may narrow or close this gap. In our tests on 266 insulators with bismuth, pooled over methods from PBE and r²SCAN to hybrids and G₀W₀, it took 0.45 eV off the gap in the median, and up to 1.7."]}, "run_times": {"this_calculation": ["VASP, vdW-DF3-opt2 single point (4 atoms, 49 k-points, spin-polarised, light settings): 36 s on 16 vCPUs (AMD EPYC).", "The learned potential PET-OMat, finite-difference Hessian to precondition DFT's relaxation, 2 runs (4 atoms): 8 s each on 4 vCPUs (Intel Xeon).", "VASP, vdW-DF3-opt2 relaxation, 2 runs (4 atoms): 81 s (108 k-points, 4 steps) and 81 s (196 k-points, 3 steps) on 16 vCPUs (AMD EPYC).", "VASP, vdW-DF3-opt2 single point with band energies (4 atoms, 196 k-points, bands at 167 k-points): 54 s on 16 vCPUs (AMD EPYC).", "Together these used 68 vCPU-minutes."]}}